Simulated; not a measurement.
{"formula": "GdTaO4", "space_group": "C2/c", "property": "band gap and magnetic moments under pressure", "method": {"name": "r²SCAN, from cells of slightly less and more volume with the shape and atoms relaxed, at 0 K", "program": "dft", "known_error": "In our tests of r²SCAN on nine mostly stiff crystals without moments, the gap's dE/d ln V was on average 1.0 eV from the measured one and its dE/dP 7 meV per GPa, though a soft crystal's error per GPa can be many times that, and those tests say nothing of a magnet's slopes."}, "notes": ["The slopes leave out spin–orbit coupling, which can change them.", "The remaining notes are on the crystal's structure and ground state.", "In a wide-gap oxide of Ti, V, Nb, Ta, Mo or W, the gap in r²SCAN is typically 0 to 15% below the measured edge of absorption, by our tests.", "r²SCAN can choose the wrong magnetic order, or give one to a crystal that really has none."], "caution": "Some of these results are doubtful; see the notes after them.", "structure": {"cell": {"a": 7.052, "b": 11.092, "c": 5.087, "beta": 130.34}, "sites": [["Gd", "4e", 0, 0.1317, 0.25], ["Ta", "4e", 0, 0.6006, 0.25], ["O", "8f", 0.1547, 0.2917, 0.6607], ["O", "8f", 0.2394, 0.4685, 0.2075]], "relaxed_in": "r²SCAN", "starting_structure": "a calculated one from the Materials Project"}, "values": {"gap_slope_with_pressure_meV_per_GPa": 5.0, "gap_slope_with_log_volume_eV": -0.78, "least_direct_gap_slope_with_log_volume_eV": null, "log_moment_slope_with_log_volume": 0.02, "hydrostatic_bulk_modulus_GPa": 156}, "ground_state": {"method": "r²SCAN", "program": "dft", "energy_above_hull_meV_per_atom": 0, "band_gap_eV": 4.59, "band_gap_with_spin_orbit_eV": 4.58, "magnetic_order": "antiferromagnetic"}, "notes_on_the_results": {"notes": ["With 2% less and more volume (steps of 0.02 in ln V), and the shape and atoms relaxed, in the same magnetic order, the pressure changes by +3.28 and −2.97 GPa, which is a bulk modulus of 156 GPa. Each 1% of volume changes a by 0.31%, b by 0.47% and c by 0.25%, and the angles too.", "The r²SCAN gap changes by +15 meV when squeezed and by −16 meV when stretched, so dE/d ln V is −0.78 eV and dE/dP is 5.0 meV per GPa.", "The least direct gap changes by −17 meV when squeezed and by +8 meV when stretched. Those make no single slope. The squeezed side alone gives a dE/d ln V of 0.84 eV and the stretched side 0.42, and neither counts as a result.", "The integral of the spin density's size, which is 1.18 μB per atom, changes by −0.04% when squeezed and by +0.04% when stretched, so d ln m/d ln V is 0.02.", "A slope of under 1 eV in the volume is within the method's error, so even its sign is unsure."]}, "run_times": {"this_property": ["r²SCAN relaxation in a fixed cell, 9 runs (12 atoms, 288 k-points, spin-polarised): from 28 s (1 step) to 1.7 min (7 steps) on 16 vCPUs (AMD EPYC), summing to 11 min.", "r²SCAN single point with band energies, 3 runs (12 atoms, 288 k-points, bands at 47 k-points, spin-polarised): 20 to 56 s each on 16 vCPUs (AMD EPYC), summing to 96 s.", "Together these used 3.4 vCPU-hours."]}}